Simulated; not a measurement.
{"formula": "Mg2ZnMoN4", "space_group": "I-42m", "property": "Bader charges", "method": {"name": "r²SCAN, with Bader's analysis of the density", "program": "our DFT code", "known_error": "In our tests on over 100 crystals, our DFT code's and VASP's mean charges of an element differed by 0.01 e in the median, and by about 0.3 e at most, in perchlorates, where our DFT code's match a calculation with all the electrons."}, "notes": ["A Bader charge is not an oxidation state: in a salt it's usually smaller, and in an alloy it also counts how the atoms share the space.", "Our own script averages the atoms' charges, and gives any maximum of the density on a bond between two like atoms of a non-metal or metalloid to those atoms.", "The remaining notes are on the crystal's structure and ground state.", "The gap in r²SCAN is typically 20 to 30% too narrow, by our tests."], "values": {"mean_charges_e": {"Mg": 1.7, "Zn": 1.11, "Mo": 2.25, "N": -1.69}, "mean_basin_volumes_Å3": {"Mg": 5.3, "Zn": 11.4, "Mo": 11.4, "N": 16.8}}, "structure": {"cell": {"a": 4.641, "c": 9.326}, "sites": [["Mg", "4d", 0, 0.5, 0.25], ["Zn", "2a", 0, 0, 0], ["Mo", "2b", 0, 0, 0.5], ["N", "8i", 0.2316, 0.2316, 0.3846]], "relaxed_in": "r²SCAN", "starting_structure": "a calculated one from the Alexandria database"}, "ground_state": {"method": "r²SCAN", "program": "our DFT code", "energy_above_hull_meV_per_atom": 34, "magnetic_order": "none"}, "run_times": {"this_property": ["Our DFT code, r²SCAN single point with Bader charges (8 atoms, 400 k-points): 13 s on 4 vCPUs (AMD EPYC)."]}}